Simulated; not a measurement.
{"formula": "GaAl(BO3)2", "space_group": "R-3", "property": "surface energy and band edges", "of": {"face": "(1 0 -1 1)", "termination": "half a plane of Ga, with O at 0.23 Å beneath it as cut"}, "method": {"name": "r²SCAN on a slab, with HSE06 for the band edges that are marked so", "program": "dft", "known_error": "In our tests on ten faces, ionisation energies were on average 0.4 eV off in HSE06 and 0.8 in r²SCAN, and up to 1.1 and 1.7 too low (MgO), and seven faces' affinities 0.3 and 0.4 eV off on average, and up to 0.9 and 1.2; the surface energy is untested."}, "notes": ["The band edges are the crystal's own, and leave out the face's states in the gap.", "The cut leaves half of one plane on each side, and a face that ends in a whole plane can have very different values.", "The cut breaks 13.7 Ga–O (2.00 Å) and 9.2 B–O (1.38 Å) bonds per nm², for the two new faces together.", "The slab is bare and stoichiometric. A learned potential (PET-OMat) chose its cut and starting positions, from which r²SCAN relaxed it, with its middle held. A reconstruction may have been missed.", "The remaining notes are on the crystal's structure and ground state.", "The gap in r²SCAN is typically 20 to 30% too narrow, by our tests."], "caution": "Some of these results are doubtful; see the notes after them.", "structure": {"cell": {"a": 4.519, "c": 13.97}, "sites": [["Ga", "3a", 0, 0, 0], ["Al", "3b", 0, 0, 0.5], ["B", "6c", 0, 0, 0.2482], ["O", "18f", 0.0094, 0.3092, 0.2482]], "relaxed_in": "r²SCAN", "starting_structure": "a calculated one from the Alexandria database", "slab": {"atoms": 100, "thickness_A": 18.8, "surface_cell": {"a": 5.34, "b": 8.33, "gamma": 100.5}}}, "values": {"surface_energy_J_per_m2": 1.57, "ionisation_energy_eV": 9.17, "electron_affinity_eV": 3.31, "ionisation_energy_hse06_eV": 10.03, "electron_affinity_hse06_eV": 2.98, "gap_at_face_eV": 3.95, "filled_surface_states_above_valence_top_eV": 1.41, "empty_surface_states_below_conduction_bottom_eV": 0.5, "tensile_surface_stress_averaged_over_directions_N_per_m": 2.3, "outer_atoms_move_out_from_slab_middle_A": {"Ga": 0.0}}, "ground_state": {"method": "r²SCAN", "program": "dft", "energy_above_hull_meV_per_atom": 0, "magnetic_order": "none"}, "notes_on_the_results": {"notes": ["Relaxing forms new B–O bonds of 1.44 Å in place of severed ones.", "It moves O atoms by up to 2.6 Å, so the values are of a face that has rearranged, and may no longer end as it was cut.", "The face's states suggest that broken B–O bonds are left dangling, and a face that rebonds can have a far lower energy and other band edges."]}, "run_times": {"this_property": ["The learned potential PET-OMat, first guess at the structure, which DFT may not use (10 atoms): 10 s on 4 vCPUs (Intel Xeon).", "The learned potential PET-OMat, screening and relaxations of candidate slabs, 3 runs (at most 128 atoms): from 2.4 min (1 face) to 10 min (13 faces) on 16 vCPUs (AMD EPYC), summing to 15 min.", "r²SCAN relaxation in a fixed cell, 8 runs (cell with vacuum): from 9 s (40 atoms, 12 k-points, 5 steps) to 22 s (100 atoms, 6 k-points, 6 steps) on 16 vCPUs (AMD EPYC), summing to 2.0 min.", "r²SCAN single point, 9 runs (cell with vacuum): from 7 s (30 atoms, 20 k-points) to 24 s (100 atoms, 12 k-points) on 16 vCPUs, summing to 2.1 min.", "r²SCAN single point, 6 runs: from 6 s (10 atoms, 150 k-points) to 11 s (40 atoms, 6 k-points, cell with vacuum) on 4 vCPUs (AMD EPYC), summing to 49 s.", "r²SCAN single point with band energies, 4 runs (cell with vacuum): from 30 s (60 atoms, 15 k-points, bands at 29 k-points) to 69 s (100 atoms, 12 k-points, bands at 29 k-points) on 16 vCPUs, summing to 3.3 min.", "r²SCAN single point with band energies, 2 runs (10 atoms, bands at 1 k-point): 5 s (4×4×4 k-mesh) and 5 s (98 k-points) on 4 vCPUs (AMD EPYC).", "HSE06 single point (10 atoms, 4×4×4 k-mesh): 7 s on 16 vCPUs (AMD EPYC).", "HSE06 single point, 4 runs (cell with vacuum): from 21 s (30 atoms, 9 k-points) to 60 s (60 atoms, 6 k-points) on 16 vCPUs, summing to 2.2 min.", "Together these used 6.7 vCPU-hours.", "These runs were for 4 cuts of its faces together."]}}